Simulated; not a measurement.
{"formula": "KNaSmTaO5", "space_group": "P4/nmm", "property": "point defect", "of": {"defect": "Er on Na's site"}, "method": {"name": "DD-RSH-CAM supercell at one k-point, with the atoms held where r²SCAN left them after a search in PBEsol, and corrected for its size, with the 4f electrons of Er held in the core, as many as Er³⁺ has", "program": "VASP 6.6.1, with our DFT code for the band gap and the permittivities, and pydefect 0.10.1 for the correction", "known_error": "This sort of defect wasn't checked systematically, but donors' levels deeper than 0.1 eV were 0.4 eV from measured ones on average, and anion vacancies' 0.2 eV; any level at which the 4f shell of Er gains or loses an electron is missing, and so is any charge that needs one."}, "notes": ["Charges from +2 to 0 were calculated, in a supercell of 72 atoms whose images lie 11.4 Å apart. There, at one mean-value k-point, away from Γ, VASP relaxed nine defect structures with PBEsol, and then, with r²SCAN, the best at each charge that the defect held. A relaxation stops, often at its first step in the second functional, once it is predicted to gain under 4 meV more in the first or 8 meV in the second, and that gain is counted. One that runs out of steps may have up to 50 meV left. The size correction (after Kumagai and Oba) uses a static permittivity of 12.2 to 12.8 by axis.", "The remaining notes are on the crystal's structure and ground state.", "Sm is calculated as trivalent, with its 4f electrons held in the core, so their moment and levels are left out. Its PAW file is pslibrary's, regenerated with an added f projector that was set by agreement with VASP.", "Sm's empty 4f level may really lie below the conduction band, and narrow the gap.", "The gap in r²SCAN is usually too narrow, unless a real 4f level lies inside it.", "The ground state's values with spin–orbit coupling are our DFT code's without it, plus the changes that VASP finds in r²SCAN, since our DFT code can't add it with our PAW files that hold 4f electrons in the core."], "caution": "Some of these results are doubtful; see the notes after them.", "structure": {"origin_choice": 2, "cell": {"a": 5.691, "c": 8.226}, "sites": [["K", "2a", 0.75, 0.25, 0], ["Na", "2c", 0.25, 0.25, 0.2411], ["Sm", "2b", 0.75, 0.25, 0.5], ["Ta", "2c", 0.25, 0.25, 0.7407], ["O", "2c", 0.25, 0.25, 0.9649], ["O", "8j", 0.0187, 0.0187, 0.6693]], "relaxed_in": "r²SCAN", "starting_structure": "a calculated one from the Materials Project"}, "values": {"stable_charges": null, "transition_levels": null}, "ground_state": {"method": "r²SCAN", "program": "our DFT code", "energy_above_hull_meV_per_atom": 0, "magnetic_order_without_4f_moments": "none"}, "notes_on_the_results": {"notes": ["VASP then ran DD-RSH-CAM on three of the defect's structures and on the perfect cell, with the atoms held. Those are the states that were stable in r²SCAN or might become so, and the hybrid hasn't tested any other charge. The valence-band top is the perfect cell's highest level, moved by r²SCAN's step from its k-point to the true top, and the gap of 6.9 eV is DD-RSH-CAM's by our DFT code. These values leave out spin–orbit coupling, which hardly changes the ground state's gap. The 4f electrons of Sm are held in the core, so any band edge, level or trapping that they would bring is left out. DD-RSH-CAM's share of exact exchange falls from 100% at short range to 31% at long range, which is the inverse of the crystal's electronic permittivity, and is half way between at 0.4 Å. Where a band edge is made of d levels whose shell isn't full, DD-RSH-CAM's gap can be far too wide: by 1 to 3 eV in the monoxides from MnO to NiO (Liu et al., 2020, J. Phys.: Condens. Matter 32, 015502). In our tests it is 0.7 eV too wide in TiO₂, whose shell is empty, and in LiCoO₂, whose cobalt has no moment, it is 6.5 eV where HSE06 gives 4.2.", "Its levels in DD-RSH-CAM aren't settled, since not every run finished soundly.", "Counting from the valence-band top, the study from r²SCAN's energies, in HSE06's gap of 5.1 eV, has (+2/+1) at 4.14 eV; (+1/0) at 4.47 eV. That puts (+2/+1) 0.94 eV and (+1/0) 0.60 eV below HSE06's conduction-band bottom.", "These further numbers aren't settled. By DD-RSH-CAM's own states, at +2 and 0, (+2/0) lies 1.12 eV below the conduction-band bottom."]}, "run_times": {"this_property": ["Our DFT code, r²SCAN DFPT permittivity and Born charges with their ground state (18 atoms, 36 k-points): 72 s on 16 vCPUs (AMD EPYC).", "Our DFT code, RPA@r²SCAN dielectric matrix at one q-point with its ground state (18 atoms, 2 k-points, 1,112 empty bands, 150 eV screening cutoff): 19 s on 16 vCPUs (Intel Xeon).", "Our DFT code, DD-RSH-CAM single point (18 atoms, 32 k-points): 37 s on 16 vCPUs (Intel Xeon).", "Our DFT code, r²SCAN single point (18 atoms, 36 k-points): 11 s on 4 vCPUs (Intel Xeon).", "Our DFT code, HSE06 single point (18 atoms, 32 k-points): 41 s on 16 vCPUs (Intel Xeon).", "Our DFT code, r²SCAN single point with band energies (18 atoms, 64 k-points, bands at 4 k-points): 17 s on 4 vCPUs (Intel Xeon).", "Our DFT code, r²SCAN DFPT Γ-point phonons, permittivity and Born charges with their ground state (18 atoms, 36 k-points): 3.5 min on 16 vCPUs (AMD EPYC).", "pydefect, finite-size charge corrections, 8 runs: 2 to 3 s each on 4 vCPUs, summing to 18 s.", "Its runs, timed or not, include those on the perfect crystal, and the semilocal search for the defect's structures."]}}